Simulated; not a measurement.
{"material": "amorphous SiO₂/largely crystalline HfO₂ with an oxide layer of 75% Al and 25% Sc", "family": "dipole layers between amorphous silica and largely crystalline hafnia", "design": {"dopant": "Sc", "codopant": "Al", "share": 75}, "added_cations_1e14_per_cm2": {"Al": 5.44, "Sc": 1.81}, "method": "Learned potentials made this structure. NEP89 quenched the two films, and PET-MAD relaxed them, and then, with every mass set to 25 u, melted the middle of the stack at 5000 K, held it at 3200 K for 4.5 ps, cooled it to 1400 K in 9 ps and then to 100 K, and relaxed it. r²SCAN at 500 eV (PAW, Γ point, dipole correction) then relaxed it for up to 12 steps, towards 0.12 eV/Å. Atoms tagged 0 stayed where the potentials put them, and those tagged 2 moved as one body. The undoped stacks' and crystalline oxides' values were calculated beforehand in the DFT code, with the same PAW files. A threshold shift is the vacuum step of a blank, which is the same stack with a layer of HfO₂, less this stack's.", "check_against_measurements": "This method missed its check: for six elements, differences between mean shifts were 0.32 V off, where 0.25 was allowed and predicting no change gives 0.44. That supports a large change's direction, and not its size. The other quantities are unchecked. Measured with Al alone, in other stacks: +40 mV for each 10¹⁴/cm² (Suarez-Segovia et al., IEEE Electron Device Letters), and +0.12 V for 0.56 nm of its oxide (Zheng et al., IEEE Transactions on Electron Devices, 2022). Measured with Sc alone, in other stacks: −0.05 V for a whole film of its oxide, with fixed charge taken out (Adachi et al., ECS Transactions 11(4), 157, 2007).", "limits": "There is no silicon channel, gate metal or fixed charge, and the layer was put at the interface by hand. The potentials have no explicit long-range electrostatics. PET-MAD's energies favour large dipoles more than r²SCAN's do, so it probably exaggerates differences between layers. The slab's free faces can set its gap. The melt's height is fixed by an assumed volume for each oxide, which the added thickness mostly repeats.", "note": "This is one small glass. Its step scatters from glass to glass by 0.6 to 1.2 V, depending on the layer, so only the mean of many is a prediction. A state's shares are as the DFT code divides it among the atoms, and another division would give other shares.", "zero_of_the_shifts": "The blank only adds HfO₂ to HfO₂, which should shift nothing, yet its vacuum step lies 0.26 ± 0.05 V from that of the stack with no layer, for an unknown cause. So the zero of these shifts is unsure by about that much, and those from the blank were mostly more negative than the measured ones.", "threshold_shift_of_all_cells_V": {"mean": 0.098, "standard_error": 0.076, "cells": 128, "mean_from_the_stack_with_no_layer": 0.363}, "r2SCAN": {"vacuum_step_hafnia_less_silica_eV": -1.575, "slab_gap_eV": 3.993, "highest_filled_state_shares": {"Si": 0.0, "O": 0.93, "Hf": 0.06, "Sc": 0.0, "Al": 0.0}, "lowest_empty_state_shares": {"Si": 0.0, "O": 0.39, "Hf": 0.61, "Sc": 0.0, "Al": 0.0}, "threshold_shift_V": 0.157, "largest_force_left_eV_per_angstrom": 0.087, "dopants": {"Al": {"effective_coordination_number": 4.13, "oxygen_bond_angstrom": 1.803, "share_of_its_oxygens_on_Si": 0.15, "share_of_its_oxygens_on_Hf": 0.75}, "Sc": {"effective_coordination_number": 4.79, "oxygen_bond_angstrom": 2.045, "share_of_its_oxygens_on_Si": 0.45, "share_of_its_oxygens_on_Hf": 0.45}}, "Si_O_Si_bridges": 44, "oxygens_on_one_Si": 8, "O_O_bonds": 0}, "structure_from_the_learned_potentials": {"cell_angstrom": [10.5, 10.5, 29.0], "elements": "Si O O Si Si Si Si O O Si Si O Si O O O O O O Si O O Si O O O O Si O Si O Si O O O O O O Si O O O Si O Si O Si Si O Si O Si Si O O Si O O O O O O O Si O Si O O O O O O O O O Hf Hf Hf O O O Hf O Hf O Hf O Hf Hf Hf O O O Hf O O Hf Hf O O Hf Hf O O O Hf O O Hf O O Hf O O O O O Hf Hf O O Hf O O Hf O O Hf Hf O O O O O O O O O O O Hf O O O Sc Al O O O Al O O O O O Al Al O Al O O O Sc Al", "tags": "00011000001101010111011001100101111101110100111110001101111001001010101012121222221222212211211211212121112211121121212211221222211121121121112211111111111111111111", "positions_angstrom": [[0.76, 0.581, 6.112], [4.452, 4.374, 8.278], [8.65, 3.185, 7.001], [3.718, 3.593, 12.435], [10.017, 4.329, 10.776], [4.683, 7.5, 6.812], [5.706, 1.906, 6.205], [0.191, 9.733, 6.819], [2.17, 0.05, 5.46], [8.631, 1.666, 6.412], [6.346, 6.866, 10.741], [4.865, 6.549, 10.229], [9.533, 9.768, 7.962], [0.177, 1.948, 13.708], [4.379, 6.017, 6.199], [8.766, 4.546, 11.828], [1.183, 1.844, 7.038], [1.871, 9.911, 10.273], [0.25, 2.958, 11.22], [5.977, 1.58, 13.003], [5.341, 3.475, 5.94], [5.706, 10.117, 9.5], [7.431, 4.472, 12.735], [3.704, 10.429, 7.715], [3.813, 7.754, 8.168], [4.142, 9.893, 11.614], [0.616, 5.485, 11.078], [9.352, 4.511, 7.605], [2.787, 3.875, 6.301], [1.836, 7.807, 14.142], [4.206, 8.718, 5.821], [1.101, 2.416, 12.505], [10.002, 10.191, 9.407], [7.222, 5.039, 14.254], [5.856, 0.733, 14.38], [2.094, 1.217, 12.007], [7.197, 1.58, 5.662], [6.418, 8.388, 11.264], [3.232, 4.297, 9.354], [6.55, 5.793, 12.008], [8.646, 0.603, 7.655], [3.684, 3.985, 10.857], [1.56, 3.396, 7.249], [2.054, 3.38, 8.794], [3.471, 7.004, 9.563], [2.194, 3.532, 13.02], [1.104, 6.998, 11.263], [2.965, 0.352, 10.981], [2.616, 7.469, 10.856], [7.62, 7.162, 7.96], [9.89, 1.242, 5.419], [4.726, 0.668, 8.745], [5.708, 9.835, 11.112], [4.514, 2.188, 12.608], [8.622, 8.436, 7.957], [0.311, 9.55, 10.603], [7.341, 6.693, 9.498], [3.763, 1.292, 9.894], [10.329, 2.938, 18.751], [9.582, 4.357, 9.201], [0.354, 4.46, 6.97], [0.113, 7.936, 10.42], [4.675, 0.869, 5.485], [4.265, 4.461, 6.654], [6.493, 0.524, 11.865], [3.661, 10.243, 6.09], [2.565, 5.751, 9.137], [8.454, 5.859, 7.376], [1.025, 7.395, 12.832], [5.608, 1.663, 7.822], [6.946, 2.92, 12.818], [6.298, 7.531, 7.073], [10.096, 5.302, 19.677], [6.583, 1.647, 23.579], [7.571, 5.27, 19.968], [5.145, 1.646, 22.053], [6.283, 1.683, 18.279], [10.4, 5.141, 22.049], [6.257, 10.395, 21.766], [9.028, 5.14, 23.517], [3.731, 6.901, 21.574], [10.395, 1.645, 22.05], [2.386, 8.825, 19.617], [5.143, 8.647, 22.059], [3.729, 10.399, 21.57], [7.73, 10.394, 23.151], [8.99, 3.386, 21.566], [3.322, 6.866, 19.49], [7.733, 6.894, 23.151], [7.734, 3.391, 23.149], [1.68, 9.436, 14.443], [1.082, 7.149, 15.43], [3.772, 8.651, 23.531], [5.355, 6.366, 13.946], [7.671, 8.764, 19.651], [8.983, 6.896, 21.566], [3.566, 10.44, 19.491], [0.714, 8.884, 18.409], [1.331, 8.646, 23.578], [5.754, 8.243, 13.826], [2.48, 6.896, 23.155], [8.534, 3.661, 19.455], [6.266, 3.394, 21.758], [7.246, 6.856, 17.866], [4.414, 7.317, 17.929], [3.703, 3.456, 19.492], [1.017, 3.393, 21.758], [6.589, 5.142, 23.579], [0.847, 4.647, 18.016], [3.301, 7.092, 14.279], [9.05, 9.881, 14.98], [2.482, 3.393, 23.152], [2.937, 1.441, 15.257], [10.204, 8.289, 19.97], [1.01, 6.895, 21.765], [4.904, 8.707, 19.97], [1.008, 10.397, 21.764], [8.6, 6.9, 19.514], [2.478, 10.397, 23.155], [9.024, 8.646, 23.521], [1.75, 10.448, 17.378], [6.129, 8.74, 18.246], [3.773, 1.646, 23.527], [3.738, 3.392, 21.57], [7.319, 5.451, 16.428], [6.258, 6.896, 21.767], [1.337, 5.143, 23.578], [10.394, 8.646, 22.051], [5.149, 5.143, 22.054], [9.652, 8.216, 17.232], [1.684, 2.794, 17.295], [7.323, 3.572, 17.662], [8.98, 10.396, 21.564], [4.708, 5.14, 19.925], [5.008, 1.756, 19.924], [6.584, 8.645, 23.581], [7.769, 1.766, 19.744], [4.521, 2.939, 17.601], [1.331, 1.649, 23.58], [4.423, 4.668, 13.376], [3.209, 3.137, 16.099], [2.346, 1.604, 19.522], [3.777, 5.144, 23.523], [9.023, 1.64, 23.524], [3.22, 6.834, 16.379], [5.497, 9.552, 14.959], [7.43, 0.062, 18.053], [10.239, 10.007, 11.996], [8.444, 6.989, 15.415], [8.309, 8.717, 15.946], [10.203, 0.238, 18.944], [3.958, 9.233, 15.801], [4.926, 0.034, 18.034], [2.455, 4.984, 16.459], [1.689, 6.998, 18.01], [8.486, 10.484, 19.572], [2.629, 10.322, 15.761], [2.298, 4.898, 19.393], [10.041, 6.822, 16.144], [6.608, 8.978, 16.246], [9.709, 5.294, 16.93], [5.411, 5.901, 15.888], [10.407, 0.005, 13.826], [0.929, 1.488, 18.362]]}, "structure_after_r2SCAN": {"cell_angstrom": [10.5, 10.5, 29.0], "elements": "Si O O Si Si Si Si O O Si Si O Si O O O O O O Si O O Si O O O O Si O Si O Si O O O O O O Si O O O Si O Si O Si Si O Si O Si Si O O Si O O O O O O O Si O Si O O O O O O O O O Hf Hf Hf O O O Hf O Hf O Hf O Hf Hf Hf O O O Hf O O Hf Hf O O Hf Hf O O O Hf O O Hf O O Hf O O O O O Hf Hf O O Hf O O Hf O O Hf Hf O O O O O O O O O O O Hf O O O Sc Al O O O Al O O O O O Al Al O Al O O O Sc Al", "tags": "00011000001101010111011001100101111101110100111110001101111001001010101012121222221222212211211211212121112211121121212211221222211121121121112211111111111111111111", "positions_angstrom": [[0.76, 0.581, 6.112], [4.452, 4.374, 8.278], [8.65, 3.185, 7.001], [3.881, 3.755, 12.5], [10.096, 4.496, 10.743], [4.683, 7.5, 6.812], [5.706, 1.906, 6.205], [0.191, 9.733, 6.819], [2.17, 0.05, 5.46], [8.631, 1.666, 6.412], [6.334, 6.965, 10.731], [4.837, 6.652, 10.291], [9.533, 9.768, 7.962], [0.342, 2.271, 13.758], [4.379, 6.017, 6.199], [8.859, 4.758, 11.774], [1.183, 1.844, 7.038], [1.843, 10.089, 10.447], [0.381, 3.168, 11.219], [6.165, 1.764, 12.887], [5.341, 3.475, 5.94], [5.683, 10.101, 9.486], [7.581, 4.665, 12.726], [3.704, 10.429, 7.715], [3.813, 7.754, 8.168], [4.2, 10.042, 11.682], [0.632, 5.708, 11.059], [9.352, 4.511, 7.605], [2.787, 3.875, 6.301], [2.21, 8.195, 14.056], [4.206, 8.718, 5.821], [1.234, 2.698, 12.52], [10.045, 10.246, 9.375], [7.491, 5.307, 14.215], [6.202, 0.94, 14.264], [2.207, 1.446, 12.089], [7.197, 1.58, 5.662], [6.422, 8.474, 11.285], [3.251, 4.295, 9.377], [6.566, 5.889, 11.997], [8.646, 0.603, 7.655], [3.798, 4.124, 10.895], [1.56, 3.396, 7.249], [2.054, 3.38, 8.794], [3.453, 7.032, 9.557], [2.33, 3.807, 12.989], [1.113, 7.211, 11.328], [3.009, 0.504, 11.058], [2.561, 7.644, 10.733], [7.62, 7.162, 7.96], [9.89, 1.242, 5.419], [4.726, 0.668, 8.745], [5.745, 9.94, 11.108], [4.69, 2.351, 12.522], [8.622, 8.436, 7.957], [0.26, 9.777, 10.702], [7.318, 6.734, 9.498], [3.793, 1.353, 9.888], [10.98, 3.488, 18.73], [9.582, 4.357, 9.201], [0.354, 4.46, 6.97], [0.014, 8.163, 10.676], [4.675, 0.869, 5.485], [4.265, 4.461, 6.654], [6.577, 0.679, 11.725], [3.661, 10.243, 6.09], [2.584, 5.748, 9.173], [8.454, 5.859, 7.376], [1.258, 7.618, 12.896], [5.608, 1.663, 7.822], [7.103, 3.118, 12.772], [6.298, 7.531, 7.073], [10.738, 5.904, 19.594], [7.214, 2.302, 23.431], [8.212, 5.895, 19.779], [5.776, 2.301, 21.906], [6.869, 2.258, 18.113], [11.032, 5.796, 21.901], [6.888, 11.05, 21.619], [9.659, 5.795, 23.37], [4.362, 7.556, 21.426], [11.026, 2.3, 21.902], [2.961, 9.478, 19.426], [5.774, 9.302, 21.911], [4.36, 11.054, 21.423], [8.361, 11.049, 23.003], [9.62, 4.041, 21.418], [3.879, 7.464, 19.382], [8.364, 7.548, 23.004], [8.365, 4.046, 23.001], [2.154, 9.851, 14.206], [1.543, 7.715, 15.459], [4.403, 9.306, 23.383], [5.586, 6.599, 13.906], [8.28, 9.365, 19.544], [9.614, 7.551, 21.419], [4.159, 11.072, 19.353], [1.284, 9.45, 18.23], [1.962, 9.301, 23.43], [6.173, 8.41, 13.88], [3.111, 7.551, 23.008], [9.169, 4.276, 19.319], [6.897, 4.049, 21.61], [7.744, 7.434, 17.747], [4.976, 7.909, 17.844], [4.37, 4.1, 19.322], [1.648, 4.048, 21.61], [7.22, 5.797, 23.431], [1.472, 5.152, 17.896], [3.651, 7.427, 14.113], [9.719, 10.148, 15.204], [3.113, 4.048, 23.005], [3.53, 1.934, 15.142], [10.834, 8.952, 19.853], [1.64, 7.55, 21.617], [5.491, 9.36, 19.851], [1.638, 11.052, 21.617], [9.259, 7.532, 19.334], [3.109, 11.052, 23.007], [9.655, 9.301, 23.374], [2.21, 10.987, 17.119], [6.693, 9.324, 18.191], [4.404, 2.301, 23.38], [4.37, 4.047, 21.422], [7.705, 5.935, 16.395], [6.889, 7.552, 21.62], [1.968, 5.798, 23.431], [11.025, 9.301, 21.903], [5.78, 5.798, 21.907], [10.116, 8.484, 17.338], [2.16, 3.342, 17.01], [7.845, 4.146, 17.539], [9.611, 11.051, 21.417], [5.343, 5.78, 19.769], [5.629, 2.382, 19.769], [7.215, 9.3, 23.434], [8.382, 2.369, 19.566], [5.071, 3.524, 17.401], [1.962, 2.304, 23.432], [4.554, 4.665, 13.697], [3.771, 3.719, 15.856], [2.961, 2.208, 19.268], [4.408, 5.8, 23.376], [9.654, 2.295, 23.376], [3.726, 7.438, 16.334], [5.911, 9.812, 14.9], [7.988, 0.616, 17.92], [10.17, 10.393, 12.024], [8.933, 7.343, 15.36], [8.758, 9.025, 15.994], [10.777, 0.81, 18.741], [4.328, 9.577, 15.685], [5.484, 0.619, 17.863], [3.01, 5.544, 16.396], [2.292, 7.566, 17.939], [9.088, 11.098, 19.418], [3.108, 10.811, 15.55], [2.924, 5.468, 19.278], [10.524, 7.207, 16.11], [7.08, 9.437, 16.159], [10.264, 5.698, 16.915], [5.78, 6.312, 15.855], [10.76, 0.314, 13.803], [1.508, 2.055, 18.14]]}, "run_times": ["melt and quench of 2 cells with the learned potential PET-MAD, 64 runs (164 atoms): 2,439 to 7,395 s each on 4 vCPUs (AMD EPYC, Intel Xeon).", "r²SCAN relaxation, 128 runs (164 atoms): 96 to 941 s each on 16 vCPUs (AMD EPYC, Intel Xeon).", "HSE06 single point, 4 runs (164 atoms): 360 to 808 s each on 16 vCPUs (AMD EPYC, Intel Xeon)."]}